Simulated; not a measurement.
{"formula": "CsRbPdS2", "space_group": "Imm2", "property": "refractive index and optical absorption", "method": {"name": "r²SCAN+rVV10 by independent particles, moved to HSE06's gap, without excitons, local fields, phonons or spin–orbit coupling", "program": "dft", "known_error": "In our tests on 54 crystals with direct gaps over 1.2 eV, it missed the refractive index measured below the gap by 3% on average, while Abbe numbers were about a quarter too high, and absorption near the edge was often only half the measured."}, "notes": ["The onsets share the error of HSE06's gap. In our tests on nine compounds of Pd, Pt or Ir without moments, none an oxide, fluoride or chloride, HSE06 missed the measured gap by 0.3 eV on average, either way.", "Coordinates of k are in the reciprocal axes of the conventional cell.", "The remaining notes are on the crystal's structure and ground state.", "The gap in r²SCAN+rVV10 is typically 20 to 30% too narrow, by our tests."], "structure": {"cell": {"a": 3.671, "b": 7.409, "c": 10.054}, "sites": [["Cs", "2a", 0, 0, 0], ["Rb", "2a", 0, 0, 0.3803], ["Pd", "2b", 0, 0.5, 0.1885], ["S", "4d", 0, 0.2065, 0.6886]], "relaxed_in": "r²SCAN+rVV10", "starting_structure": "a calculated one from the Open Quantum Materials Database"}, "values": {"refractive_index_at_long_wavelengths": 2.28, "electronic_permittivity": 5.21, "refractive_index_at_589_nm": 2.46, "refractive_index_at_589_nm_by_polarisation": {"along a": 2.85, "along b": 2.4, "along c": 2.06}, "birefringence_at_long_wavelengths": 0.569, "birefringence_at_589_nm": 0.784, "abbe_number": null, "onset_of_direct_absorption_at_1_per_μm_eV": 2.9, "onset_above_band_gap_eV": 0.69, "onset_of_direct_absorption_at_10_per_μm_eV": 3.35, "direct_absorption_at_589_nm_per_μm": 0, "efficiency_of_an_ideal_solar_cell_0.5_μm_thick_by_direct_absorption_percent": 4.6}, "ground_state": {"method": "r²SCAN+rVV10", "program": "dft", "energy_above_hull_meV_per_atom": 10, "magnetic_order": "none"}, "notes_on_the_results": {"notes": ["Every transition is moved up by 0.98 eV, which makes the least direct gap 2.74 eV, as in HSE06. The band gap in HSE06 is 2.21 eV, and without phonons nothing is absorbed between the two.", "The transition across r²SCAN+rVV10's least direct gap, at the zone-boundary point k = (0.5, 0.5, 0.5), is forbidden or nearly so: its Kane energy 2|p|²/m is under 0.01 eV. The first transition at that point whose mean Kane energy is 1 eV or more lies 2.02 eV higher.", "The polarisations' onsets lie close together: their spread, from where one reaches 1 per μm to where all do, is 0.03 eV.", "Up to 10 eV, the mean ε₂, smoothed by 0.1 eV, has 5 peaks, of which the lowest in energy and the most prominent are 8.9 at 3.7 eV, 4.1 at 4.7 eV, 5.5 at 5.5 eV and 5.3 at 6.3 eV.", "The mean index rises by 0.1797 from 656 to 486 nm, for an Abbe number of 8.1, which doesn't count, since the crystal absorbs at or near those wavelengths.", "Sunlight (AM1.5G) offers 10.5 mA/cm² above the band gap of 2.21 eV, of which a film 500 nm thick on a mirror, with no reflection at its front, absorbs 2.7 by direct transitions. With only the radiative loss of a perfect absorber with that gap, a film's efficiency would be 4.6%. With so indirect a gap a real film also absorbs with a phonon's help, as silicon does, and could be far more efficient."]}, "run_times": {"this_property": ["HSE06 single point with band energies (5 atoms, 135 k-points, bands at 8 k-points): 34 s on 16 vCPUs (Intel Xeon).", "r²SCAN+rVV10 single point with independent-particle optics (5 atoms, 135 k-points, 55 bands, k·p interpolation between the k-points): 38 s on 4 vCPUs (Intel Xeon).", "r²SCAN+rVV10 single point with independent-particle optics (5 atoms, 135 k-points, 1 k-point for the optics, 15 empty bands): 23 s on 4 vCPUs (Intel Xeon).", "Together these used 13 vCPU-minutes."]}}